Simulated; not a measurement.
{"formula": "YRu2Ga3", "space_group": "Cmcm", "property": "orbital make-up of the electronic states", "method": {"name": "r²SCAN, with Löwdin's projections of the states", "program": "our DFT code", "known_error": "In our tests on 61 crystals, our DFT code and VASP agreed within 0.05 eV on a centre and 1 point on a share nine times in ten, but another choice of orbitals often changes a share by 10 to 60% of itself, and typically moves a centre by 0.1 eV, or by 0.3 for an early metal's d and 0.7 for a metal's p."}, "notes": ["Our DFT code projects the states on free atoms' orbitals, made orthogonal by Löwdin's method, and our own script averages over energy, so counts and shares are approximate.", "A shell's centre is the mean energy of the middle 80% of its filled states, over all its element's atoms, and its marks are the means around their 10% and 90% points. Its count includes its share of the bonds, so a formally empty shell has one too.", "Energies are from the Fermi level, and states are counted down to −12 eV, or −17 for Y 4d, Ga 4s and Ga 4p. A shell may have gaps between its marks, so its centre is a mean and needn't be a level. Weight in a distant band can pull a mark far out, and the centre too.", "Densities of states are of both spins, and are converged to about 5%, except beside narrow peaks and in dips. Those at the Fermi level are averaged over about 0.1 eV, so beside a steep edge they take in its tail.", "The rest of the states lies in shells that aren't named, such as most elements' outer s, or in no orbital, as between the atoms. Most metals' empty p shells aren't projected on, so their neighbours' counts and shares take in part of that weight.", "The d shell of Y is wide enough to take in part of the neighbours' states, so its weight in the filled states and at the Fermi level can be too high."], "values": {"filled_shells": {"Y 4d": {"electrons_per_atom": 1.9, "centre_eV": -2.19, "lower_mark_eV": -6.4, "upper_mark_eV": -0.3}, "Ru 4d": {"electrons_per_atom": 7.5, "centre_eV": -2.13, "lower_mark_eV": -4.5, "upper_mark_eV": -0.6}, "Ga 4s": {"electrons_per_atom": 1.0, "centre_eV": -6.9, "lower_mark_eV": -9.3, "upper_mark_eV": -3.5}, "Ga 4p": {"electrons_per_atom": 2.1, "centre_eV": -3.27, "lower_mark_eV": -7.3, "upper_mark_eV": -0.8}}, "states_at_the_fermi_level_per_eV_per_atom": 0.53, "mean_states_per_eV_per_atom_in_ranges_from_the_fermi_level": {"−1.5 to 0 eV": 0.84, "−0.3 to 0 eV": 0.69, "0 to 0.3 eV": 0.45, "0 to 1.5 eV": 0.41}, "shares_at_the_fermi_level_percent": {"Ru 4d": 56, "Ga 4p": 21, "Y 4d": 16, "Ga 4s": 2, "the rest": 5}, "states_at_the_fermi_level_per_eV_per_atom_of_its_element": {"Y 4d": 0.5, "Ru 4d": 0.9, "Ga 4s": 0.023, "Ga 4p": 0.23}}, "structure": {"cell": {"a": 9.259, "b": 7.761, "c": 5.773}, "sites": [["Y", "4c", 0, 0.1426, 0.25], ["Ru", "8e", 0.2812, 0, 0], ["Ga", "4c", 0, 0.521, 0.25], ["Ga", "8g", 0.1747, 0.7763, 0.25]], "relaxed_in": "r²SCAN", "starting_structure": "a calculated one from the Alexandria database"}, "ground_state": {"method": "r²SCAN", "program": "our DFT code", "energy_above_hull_meV_per_atom": 43, "magnetic_order": "none"}, "notes_on_the_results": {"notes": ["Within 1.5 eV of the Fermi level the density of states, per eV and atom and averaged over about 0.1 eV, is highest (1.12) at −1.40 eV. It stays above half of that from −2.58 to −0.03 eV, which reaches beyond those 1.5 eV. Within 1.5 eV of the Fermi level it is lowest (0.35) at +0.65 eV."]}, "run_times": {"this_property": ["Our DFT code, r²SCAN single point with density of states (12 atoms, 6×6×6 k-mesh, 1,452-point k-mesh for the density of states): 31 s on 16 vCPUs (AMD EPYC)."]}}